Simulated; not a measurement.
{"formula": "GaAs", "space_group": "P6_3mc", "property": "point defect", "of": {"defect": "N on As's site"}, "method": {"name": "r²SCAN supercell at one k-point, searched from several starting structures in PBEsol, corrected for its size, and set against HSE06's band edges", "program": "VASP 6.6.1, with our DFT code for the band edges and the permittivity, and pydefect 0.10.1 for the correction", "known_error": "This sort of defect wasn't checked systematically, but donors' levels deeper than 0.1 eV were 0.4 eV from measured ones on average, and anion vacancies' 0.6 eV; formation energies were 0.5 eV off for Schottky and Frenkel pairs, nearly all in halides, and a like calculation of neutral oxygen vacancies was 0.8 eV off."}, "notes": ["Charges from +2 to −2 were calculated, in a supercell of 48 atoms whose images lie 10.4 Å apart. There, at one mean-value k-point, away from Γ, VASP relaxed 18 defect structures with PBEsol, and then, with r²SCAN, the best at each charge that the defect held. A relaxation stops, often at its first step in the second functional, once it is predicted to gain under 4 meV more in the first or 8 meV in the second, and that gain is counted. One that runs out of steps may have up to 50 meV left. The size correction (after Kumagai and Oba) uses a static permittivity of 12.7 to 13.4 by axis.", "N₂ is taken as no richer than at 1000 K and 1 bar, and all else is at 0 K."], "caution": "Some of these results are doubtful; see the notes after them.", "structure": {"cell": {"a": 3.994, "c": 6.587}, "sites": [["Ga", "2b", "1/3", "2/3", 0], ["As", "2b", "1/3", "2/3", 0.3739]], "relaxed_in": "r²SCAN", "starting_structure": "a calculated one from the Open Quantum Materials Database"}, "values": {"host_band_gap_eV": 1.34, "stable_charges": [0], "transition_levels": [], "formation_energy_with_fermi_level_at_valence_band_top_eV": {"0": 1.65, "-1": 3.4, "-2": 5.16}, "formation_energy_with_fermi_level_in_mid_gap_eV": 1.65, "growth_for_these_energies": {"favours_the_defect": "most", "chemical_potentials_from_elements_at_0_K_eV": {"N": -1.03, "As": -0.61}, "in_equilibrium_with": ["solid GaN from the Materials Project"]}}, "ground_state": {"method": "r²SCAN", "program": "our DFT code", "energy_above_hull_meV_per_atom": 11, "magnetic_order": "none"}, "notes_on_the_results": {"notes": ["Aligned by the mean electrostatic potential, HSE06's valence-band top lies 0.15 eV below r²SCAN's, and its conduction-band bottom 0.25 eV above r²SCAN's, whose gap is 0.94 eV with the supercell's settings. Unless it is said below, a deep level stays put while those edges move, so its depth changes by that edge's shift.", "The defect is neutral at every Fermi level, with no level in the gap. No negative state was found to be stable in the gap (though the crossing (0/−1) lies only 0.40 eV inside the conduction band).", "At a charge of 0, it has 4 Ga at 2.07 Å, where As had 4 Ga at 2.45 Å.", "With the Fermi level at the valence-band top, the formation energy is 4.32 eV at a charge of +2. By these runs that charge is never stable, and in a larger cell the defect may not keep it.", "At a charge of −1, where it isn't stable, the last carriers may be the band's own, which only so small a cell holds near the defect. An electron that might trap itself beside it wasn't sought. Only the nearest neighbours are listed, so longer bonds may be left out.", "The remaining notes are on the crystal's structure and ground state.", "The crystal lies 11 meV per atom above another structure of this formula, a measured one (COD 9008845) in space group F-43m.", "At its size, the gap in r²SCAN is typically 20 to 40% too narrow, by our tests, and can be under half the real one."]}, "run_times": {"this_property": ["Our DFT code, r²SCAN single point (4 atoms, 144 k-points): 5 s on 4 vCPUs (AMD EPYC).", "Our DFT code, HSE06 single point with band energies (4 atoms, 196 k-points, bands at 1 k-point): 20 s on 16 vCPUs (AMD EPYC).", "Our DFT code, r²SCAN single point with band energies (4 atoms, 320 k-points, bands at 4 k-points): 7 s on 4 vCPUs (AMD EPYC).", "Our DFT code, r²SCAN DFPT Γ-point phonons, permittivity and Born charges with their ground state (4 atoms, 320 k-points, 1,152-point k-mesh for the density and further k-points of its own for the field's response): 88 s on 4 vCPUs (AMD EPYC).", "pydefect, finite-size charge corrections, 17 runs: 2 to 3 s each on 4 vCPUs, summing to 37 s.", "Its runs, timed or not, include those on the perfect crystal, and any on an element, but not those behind its hull of competing phases."]}}